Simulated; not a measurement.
{"formula": "Na2Ca2Ta3O10", "space_group": "I4/mmm", "property": "electric field gradients and quadrupole couplings", "method": {"name": "r²SCAN", "program": "dft", "known_error": "In our tests on 74 crystals, 83 quadrupole couplings of various elements lay typically 10% from the measured ones, and within 25% four times in five, though small ones can be far off."}, "notes": ["The gradients are for atoms at rest. Vzz is the tensor's principal value of largest size. A coupling is the size of eQVzz/h, for the isotope's tabulated quadrupole moment Q (Stone, IAEA, INDC(NDS)-0833, 2021). A site's number counts its element's sites in the structure's order.", "Spin–orbit coupling is left out, which can move the gradients at and beside Ta. In our tests it moved some heavy elements' by next to nothing, and Bi's in Bi₂Se₃ by over half."], "structure": {"cell": {"a": 3.951, "c": 28.393}, "sites": [["Na", "4e", 0, 0, 0.2883], ["Ca", "4e", 0, 0, 0.4228], ["Ta", "2a", 0, 0, 0], ["Ta", "4e", 0, 0, 0.1443], ["O", "4c", 0, 0.5, 0], ["O", "4e", 0, 0, 0.0688], ["O", "4e", 0, 0, 0.2092], ["O", "8g", 0, 0.5, 0.1337]], "relaxed_in": "r²SCAN", "starting_structure": "a calculated one from the Materials Project"}, "values": {"sites": {"Na": {"Vzz_1e21_V_per_m2": -1.09, "asymmetry": 0.0, "Vzz_axis": "along c (towards a neighbouring O)", "isotope": "23Na", "quadrupole_coupling_size_MHz": 2.74, "highest_NQR_line_MHz": 1.37}, "Ca": {"Vzz_1e21_V_per_m2": 0.57, "asymmetry": 0.0, "isotope": "43Ca", "quadrupole_coupling_size_MHz": 0.56, "highest_NQR_line_MHz": 0.12}, "Ta1": {"Vzz_1e21_V_per_m2": null}, "Ta2": {"Vzz_1e21_V_per_m2": -3.16, "asymmetry": 0.0, "isotope": "181Ta", "quadrupole_coupling_size_MHz": 242, "highest_NQR_line_MHz": 51.8}, "O1": {"Vzz_1e21_V_per_m2": null}, "O2": {"Vzz_1e21_V_per_m2": -0.09, "asymmetry": 0.0, "isotope": "17O", "quadrupole_coupling_size_MHz": 0.059, "highest_NQR_line_MHz": 0.018}, "O3": {"Vzz_1e21_V_per_m2": -3.97, "asymmetry": 0.0, "isotope": "17O", "quadrupole_coupling_size_MHz": 2.46, "highest_NQR_line_MHz": 0.737}, "O4": {"Vzz_1e21_V_per_m2": -1.92, "asymmetry": 0.77, "isotope": "17O", "quadrupole_coupling_size_MHz": 1.19, "highest_NQR_line_MHz": 0.327}}}, "ground_state": {"method": "r²SCAN", "program": "dft", "energy_above_hull_meV_per_atom": 73, "magnetic_order": "none"}, "notes_on_the_results": {"notes": ["In 10²¹ V/m², Vzz comes out as −2.15 (asymmetry 0.00) at Ta1 and +0.18 (asymmetry 0.55) at O1. That isn't given as a value, since it changes much with the k-points.", "At Ca, Ta2, O2, O3 and O4, a coarser mesh of k-points may change the gradient by up to a quarter, or by 0.04 × 10²¹ V/m² where it is small."]}, "run_times": {"this_property": ["r²SCAN single point with electric field gradients (17 atoms, 1,024 k-points): 12 s on 16 vCPUs (AMD EPYC).", "r²SCAN single point with electric field gradients (17 atoms, 400 k-points): 24 s on 4 vCPUs (AMD EPYC).", "Together these used 4.8 vCPU-minutes."]}}